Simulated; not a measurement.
{"formula": "LiSrMnCl6", "space_group": "C2", "property": "magnetic ground state among collinear orders", "method": {"name": "r²SCAN+U+rVV10 (U = 1.7 eV on Mn)", "program": "dft", "known_error": "On oxides and halides with a U in our tests, it told rightly whether a magnet has a net moment or is an antiferromagnet in 158 of 184, missed measured ordered moments by 0.3 μB on average, and gave an order to 10 of 11 that really have none. Its competing phases and elements may have used any of our builds. Put on one zero, their energies agreed within 0.13 meV per atom in nine of ten, but about one magnetic run in fifty ended in another state."}, "notes": ["The moments are spins alone, and a site's is that within a sphere whose radius is about 0.4 of its atom's shortest bond.", "A label such as Cl3 counts that element's sites, in the structure's order.", "In our tests on five chlorides and bromides, the gap in r²SCAN with a U was up to 1.5 eV too narrow.", "With a U, an order of the d orbitals can distort a crystal far more than it really does."], "caution": "Some of these results are doubtful; see the notes after them.", "values": {"magnetic_order": "ferromagnetic", "kind_of_order_is_decided_in_this_method": false, "net_moment_μB_per_formula_unit": 4.0, "magnetisation_T": 0.21, "site_moments_μB": {"Mn": 3.8, "Cl3": 0.04, "Cl1": -0.05, "Cl2": -0.04}, "list_of_orders": [{"order": "parallel spins", "energy_meV_per_magnetic_atom": 0}, {"order": "spins opposed in all of the Mn–Mn pairs at 6.20 Å and none at 6.27 Å", "energy_meV_per_magnetic_atom": 0.8}, {"order": "spins opposed in none of the Mn–Mn pairs at 6.20 Å and half at 6.27 Å", "energy_meV_per_magnetic_atom": 1.5}, {"order": "spins opposed in all of the Mn–Mn pairs at 6.20 Å and half at 6.27 Å", "energy_meV_per_magnetic_atom": 1.9}]}, "structure": {"cell": {"a": 6.61, "b": 10.651, "c": 6.204, "beta": 92.86}, "sites": [["Li", "2a", 0, 0, 0], ["Sr", "2b", 0, 0.3171, 0.5], ["Mn", "2a", 0, 0.6537, 0], ["Cl", "4c", 0.129, 0.813, 0.2229], ["Cl", "4c", 0.1707, 0.5045, 0.2128], ["Cl", "4c", 0.1908, 0.1397, 0.2371]], "relaxed_in": "r²SCAN+U+rVV10 (U = 1.7 eV on Mn)", "starting_structure": "a calculated one from the Alexandria database"}, "ground_state": {"method": "r²SCAN+U+rVV10", "program": "dft", "energy_above_hull_meV_per_atom": 49}, "notes_on_the_results": {"notes": ["By their coarse meshes of k-points, the list's energies can be several meV off.", "The crystal's relaxation began in space group P312 with 9 atoms in the primitive cell, and didn't keep that symmetry.", "The magnetic order is undecided, since the lowest states are too close to rank with confidence. One of them has opposed spins and no net moment, and the values are for another.", "This is the lowest state found from six collinear starts. The list's distances and energies, per Mn, are from rougher runs with fewer k-points, on the structure relaxed from parallel spins. With the full k-points, and relaxed only where that promised a gain, the best other state lies 0.8 meV per Mn higher. The gap depends on the order: in r²SCAN+U+rVV10 and on the same k-points, another state, with opposed spins and no net moment, has a gap that is 0.14 eV wider. The list leaves out further states, from +2.4 up.", "The electrons with a U may settle in several states, and this is the lowest that a search found in this cell. The orbitals with a U have less symmetry than the starting structure, and the atoms were free to follow."]}}